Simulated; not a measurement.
{"formula": "La2Au3Ga4Sn", "space_group": "P-4m2", "property": "relaxed structure and formation energy", "method": {"name": "r²SCAN", "program": "our DFT code", "known_error": "On alloys and other crystals with few anions or none in our tests, it missed measured formation enthalpies by 0.05 eV per atom and volumes by 1.5% on average. Its competing phases and elements may have used any of our builds. Put on one zero, their energies agreed within 0.13 meV per atom in nine of ten, but about one magnetic run in fifty ended in another state."}, "notes": ["A learned potential took the relaxation's first steps, and DFT finished it. No distortion of lower symmetry was looked for, except any that an order of spins or orbitals brings, so the crystal may be unstable against one.", "The values with spin–orbit coupling rest on a further run, with no atom moved. All the others leave it out. In our tests on six compounds, our DFT code and VASP differed by 0.01 eV per atom on average in the coupling's effect on the formation energy.", "The hull is built from a list of measured and predicted phases of these elements, in the same method. Most of those were relaxed by a learned potential and then loosely by DFT, which in a few left the potential's cell as it was.", "In our tests the cohesive energies of 22 transition metals missed by 0.4 eV per atom on average, and a compound carries its elements' errors in proportion.", "The states at the Fermi level are averaged over about 0.1 eV.", "A label such as Au1 counts that element's sites, in the structure's order.", "The formation energy is relative to double hcp La, fcc Au, α-Ga and grey Sn.", "Our list of phases has no other structure of this formula, so none was compared.", "r²SCAN puts grey tin, the reference for Sn, about 0.1 eV per atom too far below white tin, the metal (against the real difference in Mehl et al., arXiv:2010.07168). So a metal's formation energy can be about 0.1 eV too high for each Sn atom, as our fit to measured intermetallics also finds, with a wide scatter. That changes its energy above the hull only where elemental Sn is a competing phase."], "structure": {"cell": {"a": 4.432, "c": 10.909}, "sites": [["La", "2g", 0, 0.5, 0.2603], ["Au", "1a", 0, 0, 0], ["Au", "2g", 0, 0.5, 0.6242], ["Ga", "1c", 0.5, 0.5, 0.5], ["Ga", "1d", 0, 0, 0.5], ["Ga", "2g", 0, 0.5, 0.8526], ["Sn", "1b", 0.5, 0.5, 0]], "relaxed_in": "r²SCAN", "before_relaxation": {"source": "a calculated one from the Alexandria database", "space_group": "P-4m2", "cell": {"a": 4.467, "c": 11.004}, "sites": [["La", "2g", 0, 0.5, 0.2581], ["Au", "1a", 0, 0, 0], ["Au", "2g", 0, 0.5, 0.6254], ["Ga", "1c", 0.5, 0.5, 0.5], ["Ga", "1d", 0, 0, 0.5], ["Ga", "2g", 0, 0.5, 0.853], ["Sn", "1b", 0.5, 0.5, 0]]}}, "values": {"formation_energy_eV_per_atom": -0.716, "energy_above_hull_meV_per_atom": 15, "cohesive_energy_eV_per_atom": 3.99, "band_gap_eV": 0.0, "states_at_fermi_level_per_eV_per_atom": 0.34, "unenhanced_sommerfeld_coefficient_mJ_per_K2_per_mol_of_atoms": 0.81, "density_g_per_cm3": 9.81, "volume_Å3_per_atom": 21.43, "magnetic_order": "none", "formation_energy_with_spin_orbit_eV_per_atom": -0.737, "band_gap_with_spin_orbit_eV": 0.0, "states_at_fermi_level_with_spin_orbit_per_eV_per_atom": 0.34, "dimensions_of_bonding": 3, "is_polar": false, "nearest_neighbours_Å": {"Au–Ga": 2.49, "Ga–Sn": 2.74, "La–Ga": 3.37}, "neighbours": {"La": "8 Ga (4 at 3.37 and 4 at 3.43 Å), 6 Au (4 at 3.38 and 2 at 3.60 Å) and 2 Sn at 3.60 Å", "Au1": "4 Ga at 2.74 Å, 4 Sn at 3.13 Å and 4 La at 3.60 Å [distorted cuboctahedron]", "Au2": "5 Ga (1 at 2.49 and 4 at 2.60 Å) and 4 La at 3.38 Å", "Ga1 and Ga2": "4 Au at 2.60 Å, 4 Ga at 3.13 Å and 4 La at 3.43 Å", "Ga3": "3 Au (1 at 2.49 and 2 at 2.74 Å), 2 Sn at 2.74 Å and 4 La at 3.37 Å", "Sn": "4 Ga at 2.74 Å, 4 Au at 3.13 Å and 4 La at 3.60 Å [distorted cuboctahedron]"}, "lowest_mixture_of_other_formulas": [{"formula": "La2Au3Ga5", "space_group": "Ibam", "share_of_atoms": 0.786, "formation_energy_eV_per_atom": -0.757, "structure_is_from": "Alexandria"}, {"formula": "La2Au3Sn6", "space_group": "Cmcm", "share_of_atoms": 0.157, "formation_energy_eV_per_atom": -0.574, "structure_is_by_analogy": true}, {"formula": "LaAu2GaSn", "space_group": "P4/nmm", "share_of_atoms": 0.036, "formation_energy_eV_per_atom": -0.724, "structure_is_from": "OQMD"}, {"formula": "LaAuSn", "space_group": "P6_3mc", "share_of_atoms": 0.021, "formation_energy_eV_per_atom": -0.956, "structure_is_from": "the Materials Project"}], "energy_above_that_mixture_meV_per_atom": 15}, "notes_on_the_results": {"notes": ["No lower state came from starting with parallel or opposed spins."]}, "run_times": {"relaxation_and_ground_state": ["The learned potential PET-MAD, first guess at the structure, which DFT may not use (10 atoms): 12 s on 4 vCPUs (AMD EPYC).", "Our DFT code, r²SCAN single point, 9 runs: from 12 s (10 atoms, 144 k-points, light settings) to 72 s (20 atoms, 72 k-points, spin-polarised, light settings) on 4 vCPUs (AMD EPYC), summing to 4.7 min.", "Our DFT code, r²SCAN single point, 2 runs (20 atoms, 72 k-points, spin-polarised, light settings): 26 s each on 16 vCPUs (AMD EPYC).", "Our DFT code, r²SCAN relaxation (10 atoms, 196 k-points, 6 steps): 13 s on 16 vCPUs (AMD EPYC).", "Our DFT code, r²SCAN single point with band energies (10 atoms, 200 k-points, bands at 121 k-points): 13 s on 16 vCPUs (AMD EPYC).", "Our DFT code, r²SCAN single point with density of states (10 atoms, 147 k-points, 1,176-point k-mesh for the density of states): 18 s on 16 vCPUs (AMD EPYC).", "Our DFT code, r²SCAN+SOC single point with density of states (10 atoms, 147 k-points, 1,176-point k-mesh for the density of states): 57 s on 16 vCPUs (AMD EPYC).", "Together these used 60 vCPU-minutes."]}}